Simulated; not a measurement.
{"material": "amorphous SiO₂/largely crystalline HfO₂ with an oxide layer of 75% Ca and 25% Sn", "family": "dipole layers between amorphous silica and largely crystalline hafnia", "design": {"dopant": "Sn", "codopant": "Ca", "share": 75}, "added_cations_1e14_per_cm2": {"Ca": 5.44, "Sn": 1.81}, "method": "Learned potentials made this structure. NEP89 quenched the two films, and PET-MAD relaxed them, and then, with every mass set to 25 u, melted the middle of the stack at 5000 K, held it at 3200 K for 4.5 ps, cooled it to 1400 K in 9 ps and then to 100 K, and relaxed it. r²SCAN at 500 eV (PAW, Γ point, dipole correction) then relaxed it for up to 12 steps, towards 0.12 eV/Å. Atoms tagged 0 stayed where the potentials put them, and those tagged 2 moved as one body. The undoped stacks' and crystalline oxides' values were calculated beforehand in the DFT code, with the same PAW files. A threshold shift is the vacuum step of a blank, which is the same stack with a layer of HfO₂, less this stack's.", "check_against_measurements": "This method missed its check: for six elements, differences between mean shifts were 0.32 V off, where 0.25 was allowed and predicting no change gives 0.44. That supports a large change's direction, and not its size. The other quantities are unchecked. No measured shift was compared for Ca. No measured shift was compared for Sn.", "limits": "There is no silicon channel, gate metal or fixed charge, and the layer was put at the interface by hand. The potentials have no explicit long-range electrostatics. PET-MAD's energies favour large dipoles more than r²SCAN's do, so it probably exaggerates differences between layers. The slab's free faces can set its gap. The melt's height is fixed by an assumed volume for each oxide, which the added thickness mostly repeats.", "note": "This is one small glass. Its step scatters from glass to glass by 0.6 to 1.2 V, depending on the layer, so only the mean of many is a prediction. A state's shares are as the DFT code divides it among the atoms, and another division would give other shares.", "zero_of_the_shifts": "The blank only adds HfO₂ to HfO₂, which should shift nothing, yet its vacuum step lies 0.26 ± 0.05 V from that of the stack with no layer, for an unknown cause. So the zero of these shifts is unsure by about that much, and those from the blank were mostly more negative than the measured ones.", "threshold_shift_of_all_cells_V": {"mean": -0.666, "standard_error": 0.08, "cells": 123, "mean_from_the_stack_with_no_layer": -0.394}, "r2SCAN": {"vacuum_step_hafnia_less_silica_eV": -2.57, "slab_gap_eV": 2.639, "highest_filled_state_shares": {"O": 0.94, "Si": 0.04, "Hf": 0.0, "Ca": 0.02, "Sn": 0.0}, "lowest_empty_state_shares": {"O": 0.56, "Si": 0.03, "Hf": 0.06, "Ca": 0.02, "Sn": 0.34}, "threshold_shift_V": 0.952, "largest_force_left_eV_per_angstrom": 0.075, "dopants": {"Ca": {"effective_coordination_number": 5.02, "oxygen_bond_angstrom": 2.357, "share_of_its_oxygens_on_Si": 0.56, "share_of_its_oxygens_on_Hf": 0.48}, "Sn": {"effective_coordination_number": 4.88, "oxygen_bond_angstrom": 2.028, "share_of_its_oxygens_on_Si": 0.44, "share_of_its_oxygens_on_Hf": 0.33}}, "Si_O_Si_bridges": 41, "oxygens_on_one_Si": 14, "O_O_bonds": 0}, "structure_from_the_learned_potentials": {"cell_angstrom": [10.5, 10.5, 29.0], "elements": "O O O O Si O Si O O O O O Si O O Si Si Si O Si Si O O O Si O Si O O Si O O O Si O O O O O Si Si O O Si O O O O O Si Si O O O O O O Si Si O Si O O O Si Si O O Si O O Si O O Hf Hf O O O O O O O O O Hf Hf O Hf O Hf Hf Hf Hf O O Hf O Hf O O O O O O O O Hf Hf O Hf Hf Hf O O O Hf O O O O O O Hf O Hf O O O O O O Hf Hf O O O Hf O O O O Hf Hf O O O Ca O O O Sn Ca O Ca O Sn O Ca Ca O Ca", "tags": "101100001101111010111001000011101101111100010001011101000000111001010010112112121122211212111222212212111212222211222221211211111212212111122212111111111111111111", "positions_angstrom": [[4.786, 6.893, 10.597], [8.443, 6.073, 7.896], [0.452, 2.967, 14.596], [5.013, 9.409, 11.746], [9.724, 2.888, 8.377], [2.887, 0.908, 8.082], [4.263, 3.494, 7.05], [10.034, 6.24, 5.886], [0.565, 9.452, 10.214], [1.264, 7.644, 11.992], [4.219, 4.968, 6.383], [10.241, 6.668, 10.108], [3.484, 1.793, 9.331], [6.7, 5.068, 12.864], [0.416, 4.965, 12.045], [7.697, 0.242, 5.907], [10.314, 1.641, 13.842], [8.454, 5.959, 6.263], [6.517, 1.048, 11.98], [2.03, 1.372, 11.97], [6.65, 3.336, 16.82], [3.634, 6.554, 8.244], [2.22, 6.694, 6.08], [8.718, 1.895, 13.331], [1.938, 1.7, 6.995], [7.77, 4.581, 5.673], [6.352, 8.117, 6.167], [4.83, 7.526, 6.022], [8.116, 5.475, 10.664], [5.746, 0.1, 10.881], [6.838, 0.211, 14.362], [3.028, 2.708, 6.294], [8.895, 8.74, 8.986], [9.145, 5.716, 9.349], [8.655, 2.882, 7.19], [9.217, 2.035, 9.611], [4.353, 7.266, 13.178], [2.912, 2.023, 13.121], [2.354, 1.956, 10.486], [7.739, 0.553, 13.007], [7.491, 9.409, 8.55], [9.236, 10.458, 5.464], [0.541, 7.594, 7.981], [1.781, 8.959, 11.128], [6.641, 9.567, 5.435], [3.904, 3.24, 8.642], [10.012, 4.357, 9.012], [6.72, 9.877, 9.861], [6.643, 8.289, 7.75], [3.397, 6.911, 9.78], [7.708, 6.184, 12.169], [2.238, 10.218, 12.024], [7.672, 0.173, 7.541], [2.878, 8.44, 10.051], [0.144, 10.117, 7.748], [0.609, 8.67, 5.58], [5.844, 3.1, 6.879], [0.024, 8.908, 8.829], [0.727, 7.261, 6.38], [7.322, 1.73, 5.355], [0.905, 6.196, 11.181], [0.47, 1.711, 12.293], [2.293, 5.889, 10.378], [1.306, 0.767, 5.823], [0.179, 10.134, 6.118], [5.218, 7.782, 11.892], [0.671, 2.4, 7.796], [8.914, 6.523, 13.165], [3.73, 6.478, 6.647], [7.495, 7.1, 5.621], [4.719, 1.038, 10.064], [7.357, 3.101, 6.261], [5.46, 3.994, 17.805], [2.808, 10.095, 18.378], [7.528, 7.099, 23.217], [1.147, 3.643, 19.491], [10.294, 7.288, 17.948], [8.676, 1.849, 23.645], [7.103, 4.401, 15.712], [9.002, 3.6, 21.832], [8.511, 9.101, 16.386], [0.244, 8.899, 19.936], [3.425, 5.345, 23.642], [1.028, 3.596, 21.639], [0.989, 8.848, 23.598], [1.339, 0.312, 19.542], [9.466, 1.948, 17.888], [8.677, 8.847, 23.645], [6.496, 3.864, 19.607], [6.276, 3.601, 21.632], [4.131, 8.708, 17.751], [7.318, 0.22, 16.3], [1.05, 6.895, 19.402], [7.528, 3.599, 23.218], [3.431, 8.852, 23.641], [6.235, 8.85, 23.586], [4.867, 8.851, 22.112], [0.211, 3.433, 17.787], [10.119, 8.849, 22.123], [3.43, 1.849, 23.641], [2.192, 5.227, 14.506], [3.747, 3.599, 21.824], [0.156, 0.144, 17.859], [4.548, 3.47, 14.419], [5.669, 10.136, 17.628], [3.752, 7.1, 21.832], [5.373, 7.043, 17.958], [4.867, 1.851, 22.111], [7.531, 0.098, 23.218], [0.986, 1.85, 23.6], [10.119, 1.85, 22.124], [2.281, 3.598, 23.222], [6.42, 10.447, 19.514], [2.716, 7.251, 18.117], [9.0, 7.102, 21.827], [6.231, 5.35, 23.589], [2.281, 7.099, 23.222], [6.278, 7.098, 21.63], [1.03, 7.102, 21.638], [5.041, 5.313, 19.953], [3.751, 0.102, 21.825], [2.407, 5.184, 19.354], [6.804, 7.518, 11.995], [2.285, 0.099, 23.223], [2.973, 1.439, 15.754], [6.497, 7.041, 19.582], [8.061, 0.437, 18.469], [10.295, 1.833, 19.955], [5.588, 1.812, 19.811], [0.983, 5.353, 23.59], [7.631, 5.45, 19.584], [8.673, 5.352, 23.641], [4.864, 5.349, 22.114], [3.862, 5.452, 17.92], [6.235, 1.852, 23.585], [5.116, 8.863, 19.955], [10.451, 5.327, 20.045], [2.975, 7.116, 14.682], [7.746, 8.61, 19.419], [9.004, 0.099, 21.832], [1.029, 0.098, 21.642], [6.278, 0.098, 21.632], [9.34, 8.979, 18.203], [10.115, 5.352, 22.117], [7.733, 3.146, 18.063], [3.632, 8.754, 15.849], [6.003, 1.936, 16.365], [9.704, 8.635, 13.951], [2.947, 3.968, 16.956], [0.134, 0.234, 14.491], [8.592, 9.844, 12.538], [2.555, 3.279, 14.999], [10.477, 5.271, 14.255], [4.455, 6.058, 15.766], [9.474, 3.212, 11.338], [2.392, 2.029, 19.472], [5.638, 5.059, 14.512], [1.186, 7.87, 14.867], [3.943, 1.87, 17.749], [1.654, 10.05, 15.941], [8.734, 1.56, 16.122], [4.743, 1.242, 14.196]]}, "structure_after_r2SCAN": {"cell_angstrom": [10.5, 10.5, 29.0], "elements": "O O O O Si O Si O O O O O Si O O Si Si Si O Si Si O O O Si O Si O O Si O O O Si O O O O O Si Si O O Si O O O O O Si Si O O O O O O Si Si O Si O O O Si Si O O Si O O Si O O Hf Hf O O O O O O O O O Hf Hf O Hf O Hf Hf Hf Hf O O Hf O Hf O O O O O O O O Hf Hf O Hf Hf Hf O O O Hf O O O O O O Hf O Hf O O O O O O Hf Hf O O O Hf O O O O Hf Hf O O O Ca O O O Sn Ca O Ca O Sn O Ca Ca O Ca", "tags": "101100001101111010111001000011101101111100010001011101000000111001010010112112121122211212111222212212111212222211222221211211111212212111122212111111111111111111", "positions_angstrom": [[4.905, 6.907, 10.524], [8.443, 6.073, 7.896], [0.619, 2.773, 14.617], [5.077, 9.384, 11.786], [9.724, 2.888, 8.377], [2.887, 0.908, 8.082], [4.263, 3.494, 7.05], [10.034, 6.24, 5.886], [0.622, 9.453, 10.188], [1.263, 7.648, 11.952], [4.219, 4.968, 6.383], [10.294, 6.635, 10.1], [3.514, 1.786, 9.319], [6.799, 4.923, 12.76], [0.518, 4.941, 12.05], [7.697, 0.242, 5.907], [10.45, 1.486, 13.824], [8.454, 5.959, 6.263], [6.625, 0.958, 11.976], [2.122, 1.336, 11.948], [7.046, 2.996, 16.632], [3.634, 6.554, 8.244], [2.22, 6.694, 6.08], [8.848, 1.721, 13.305], [1.938, 1.7, 6.995], [7.77, 4.581, 5.673], [6.352, 8.117, 6.167], [4.83, 7.526, 6.022], [8.145, 5.493, 10.638], [5.771, 0.072, 10.88], [7.087, -0.123, 14.226], [3.028, 2.708, 6.294], [8.898, 8.741, 9.001], [9.168, 5.72, 9.334], [8.655, 2.882, 7.19], [9.219, 2.044, 9.618], [4.326, 7.194, 13.06], [3.057, 1.921, 13.098], [2.407, 1.964, 10.483], [7.922, 0.377, 12.877], [7.491, 9.409, 8.55], [9.236, 10.458, 5.464], [0.541, 7.594, 7.981], [1.831, 8.944, 11.091], [6.641, 9.567, 5.435], [3.904, 3.24, 8.642], [10.012, 4.357, 9.012], [6.712, 9.83, 9.862], [6.643, 8.289, 7.75], [3.473, 6.903, 9.779], [7.776, 6.117, 12.162], [2.323, 10.19, 11.978], [7.672, 0.173, 7.541], [2.948, 8.425, 10.051], [0.144, 10.117, 7.748], [0.609, 8.67, 5.58], [5.844, 3.1, 6.879], [0.024, 8.908, 8.829], [0.727, 7.261, 6.38], [7.322, 1.73, 5.355], [0.964, 6.173, 11.16], [0.575, 1.691, 12.272], [2.385, 5.889, 10.416], [1.306, 0.767, 5.823], [0.179, 10.134, 6.118], [5.281, 7.743, 11.869], [0.671, 2.4, 7.796], [8.991, 6.392, 13.168], [3.73, 6.478, 6.647], [7.495, 7.1, 5.621], [4.745, 1.026, 10.08], [7.357, 3.101, 6.261], [5.877, 3.674, 17.619], [3.274, 9.755, 18.276], [8.058, 6.761, 23.022], [1.646, 3.325, 19.25], [10.714, 6.953, 17.765], [9.206, 1.512, 23.45], [7.464, 4.068, 15.515], [9.532, 3.263, 21.637], [8.896, 8.782, 16.201], [0.689, 8.573, 19.748], [3.956, 5.008, 23.447], [1.558, 3.259, 21.444], [1.519, 8.511, 23.402], [1.775, -0.017, 19.354], [9.892, 1.617, 17.686], [9.207, 8.51, 23.45], [6.956, 3.534, 19.405], [6.807, 3.264, 21.437], [4.533, 8.375, 17.556], [7.677, -0.12, 16.12], [1.485, 6.573, 19.22], [8.058, 3.262, 23.023], [3.962, 8.515, 23.446], [6.766, 8.513, 23.391], [5.398, 8.514, 21.917], [0.612, 3.115, 17.598], [10.65, 8.512, 21.928], [3.961, 1.512, 23.446], [2.39, 4.954, 14.531], [4.277, 3.262, 21.629], [0.592, -0.181, 17.652], [4.795, 3.173, 14.438], [6.084, 9.796, 17.447], [4.282, 6.762, 21.637], [5.802, 6.732, 17.781], [5.397, 1.514, 21.916], [8.061, -0.24, 23.023], [1.517, 1.513, 23.405], [10.649, 1.513, 21.929], [2.811, 3.26, 23.027], [6.868, 10.104, 19.322], [3.125, 6.913, 17.917], [9.53, 6.765, 21.632], [6.761, 5.012, 23.394], [2.811, 6.762, 23.028], [6.808, 6.76, 21.435], [1.56, 6.764, 21.443], [5.52, 4.984, 19.769], [4.281, -0.236, 21.63], [2.877, 4.909, 19.285], [6.85, 7.452, 12.092], [2.816, -0.239, 23.028], [3.242, 1.164, 15.671], [6.965, 6.708, 19.376], [8.5, 0.119, 18.295], [10.759, 1.515, 19.754], [6.042, 1.475, 19.641], [1.513, 5.016, 23.395], [8.091, 5.112, 19.362], [9.204, 5.014, 23.446], [5.395, 5.011, 21.919], [4.286, 5.127, 17.808], [6.765, 1.514, 23.39], [5.6, 8.511, 19.786], [10.919, 4.986, 19.848], [3.179, 6.844, 14.647], [8.203, 8.279, 19.204], [9.534, -0.238, 21.637], [1.56, -0.239, 21.448], [6.809, -0.239, 21.437], [9.78, 8.65, 17.979], [10.645, 5.015, 21.922], [8.15, 2.807, 17.855], [3.931, 8.501, 15.706], [6.38, 1.602, 16.204], [9.985, 8.472, 13.656], [3.266, 3.626, 16.97], [0.382, 0.037, 14.317], [8.808, 9.741, 12.302], [2.765, 3.016, 14.971], [10.656, 5.141, 14.272], [4.734, 5.777, 15.681], [9.553, 3.18, 11.343], [2.842, 1.688, 19.306], [5.897, 4.74, 14.464], [1.404, 7.62, 14.782], [4.364, 1.519, 17.6], [1.944, 9.797, 15.712], [9.101, 1.228, 15.941], [4.961, 0.971, 14.049]]}, "run_times": ["melt and quench of 2 cells with the learned potential PET-MAD, 64 runs (162 atoms): 1,901 to 6,134 s each on 4 vCPUs (AMD EPYC, Intel Xeon).", "r²SCAN relaxation, 128 runs (162 atoms): 123 to 1,045 s each on 16 vCPUs (AMD EPYC, Intel Xeon).", "HSE06 single point, 4 runs (162 atoms): 644 to 1,051 s each on 16 vCPUs (Intel Xeon)."]}